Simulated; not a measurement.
{"formula": "NbC", "space_group": "Fm-3m", "property": "dilute substitutional solute", "of": {"solute": "Cu"}, "method": {"name": "r²SCAN supercell, relaxed in a fixed cell and corrected for its strain", "program": "dft", "known_error": "In pure non-magnetic metals, plain r²SCAN missed 22 measured heats of solution by 0.13 eV on average and up to 0.5, 32 changes of volume by 0.6 Å³ and up to 3.8, with transition metals' the worst, and 18 bindings with a vacancy by 0.07 eV and up to 0.2, and all three heats at saturation were 0.3 to 0.7 eV too high; no compound was checked."}, "notes": ["One atom of Cu took the place of one of C or Nb in a supercell of 54 atoms that repeats every 9.5 Å, and the atoms were relaxed in the fixed cell. Each of two unlike sites was calculated."], "caution": "Some of these results are doubtful; see the notes after them.", "structure": {"cell": {"a": 4.482}, "sites": [["Nb", "4a", 0, 0, 0], ["C", "4b", 0.5, 0.5, 0.5]], "relaxed_in": "r²SCAN", "starting_structure": "a measured one from the Crystallography Open Database"}, "values": {"replaces": "C", "heat_of_solution_from_its_element_eV": 2.64, "chemical_potential_of_the_replaced_atom_for_that_heat_from_its_element_eV": 0.0, "heat_of_solution_at_saturation_eV": 2.64, "change_of_volume_Å3_per_solute_atom": 8.4, "strongest_binding_with_a_neighbouring_vacancy_eV": -0.25, "that_vacancy_is_of": "C"}, "ground_state": {"method": "r²SCAN", "program": "dft", "energy_above_hull_meV_per_atom": 7, "magnetic_order": "none"}, "notes_on_the_results": {"notes": ["Its heat of solution on C is 2.64 eV, counted from fcc Cu (space group Fm-3m). That is for the growth of the host that favours the solute most, with a chemical potential, counted from the element at 0 K, of 0.00 eV for C, in equilibrium with elemental C. The heat would be 2.85 eV on Nb, in the growth that favours each. None of the compounds of Cu that were calculated would form first in that growth, so the heat at saturation is the same. The higher the heat at saturation, the less dissolves.", "With the Cu on C, relaxing moves the nearest atoms: 6 Nb by 0.16 Å outwards. The Cu stays on the site, and as nearest neighbours has 6 Nb at 2.40 Å. By the cell's stress and the host's bulk modulus, each atom of Cu would swell the crystal by 8.4 Å³, or 75% of a mean atom's volume. For the fixed cell's strain, 0.07 eV has been taken off its energy there. For a large misfit, larger cells changed the heats by up to 0.2 eV in our three tests, and may change them by more. The Cu has next to no moment.", "On Nb the Cu would change the volume by −1.4 Å³, and has 6 C at 2.27 Å.", "Its binding energy with a vacancy of C at 3.17 Å is −0.25 eV, so they repel. There the Cu, which is on C, moves 0.07 Å towards the empty site. That is counted from the solute and the vacancy in cells of their own, with every cell corrected for its strain. A lone vacancy takes 0.23 eV on C and 2.91 eV on Nb, in the growth for which the heat of solution is given.", "With a vacancy of Nb at 2.24 Å, the Cu moves over half way into the empty site, and the cell lies 2.97 eV under the two apart. That can part into other defects than those two, so it isn't counted as a binding, though it may be bound.", "A vacancy of Nb at 2.24 Å gains 2.97 eV beside the Cu, and alone takes only 2.91 eV in the growth for which the heat of solution is given. So by these energies the Cu would make its own vacancy, and dissolve more cheaply than the heat of solution says, which is for the lone atom.", "No site between the atoms was calculated. Each cell was relaxed again after the Cu, or a lone vacancy's neighbour, had been pushed 0.3 Å off its place, so that no symmetry could hold it. That gained no more than 0.02 eV. A lower form may still have been missed. Zero-point motion and the entropy of vibrations are left out."]}, "run_times": {"this_property": ["Choice of a supercell: 3 s on 16 vCPUs (Intel Xeon).", "r²SCAN single point (2 atoms, 18×18×18 k-mesh): 5 s on 4 vCPUs (AMD EPYC).", "r²SCAN single point, 2 runs (2 atoms, 18×18×18 k-mesh): 5 s each on 4 vCPUs (AMD EPYC).", "r²SCAN single point, 16 runs: from 10 s (53 atoms, 3×3×3 k-mesh, spin-polarised) to 64 s (53 atoms, 6×6×6 k-mesh) on 16 vCPUs (AMD EPYC), summing to 6.8 min.", "r²SCAN relaxation in a fixed cell, 18 runs (3×3×3 k-mesh): from 9 s (54 atoms, 4 steps) to 66 s (53 atoms, 7 steps) on 16 vCPUs (AMD EPYC), summing to 7.4 min.", "Together these used 3.8 vCPU-hours.", "Its runs, timed or not, include those on the perfect crystal, but not any shared ones behind its elements' energies and its competing phases."]}}